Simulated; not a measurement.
{"material": "amorphous Al₂Zr₂O₇ on 4H-SiC", "family": "amorphous insulators on GaN and silicon carbide", "design": {"channel": "4H-SiC", "host": "Al", "guest": "Zr", "share": 0.5, "nitrogen": 0}, "what": "one periodic stack of amorphous Al₂Zr₂O₇ and 4H-SiC(0001), with two interfaces", "formula": "Al18Zr18C120H24O75Si120", "method": "Quenched from the melt with the learned potential PET-MAD, and partly relaxed in r²SCAN with the channel's inner planes held. The barriers use this stack's line-up, HSE06 edges for the channel, and dielectric-dependent PBE0 edges for the vibrating glass. The channel is two mirrored halves, whose backs are capped with hydrogen and face each other across a gap.", "check_against_measurements": {"summary": "Barriers for holes were compared with 18 photoemission values from three groups, mostly of simple oxides on GaN. A change of insulator within one group's values was 0.63 eV off, against 1.03 eV for predicting no change, but among the metal oxides alone it was hardly better than predicting no change. Barriers for electrons failed the same check (1.6 eV off, no better than no change), and oxynitrides, the interface's own dipole and the other properties are unchecked.", "properties": {"barrier for holes": {"bar": "missed, with an error in a change of 0.63 eV, where 0.5 was allowed and predicting no change gives 1.03", "least_change_taken_as_resolved": "0.65 eV"}}, "failed": {"barrier for electrons": "an error in a change of 1.63 eV, against a bar of 0.50 and 1.60 for predicting no change"}}, "known_limit": "Against 12 measured cases on GaN and SiC, ten of this method's conduction edges were within about 0.8 eV, as often high as low. MgO's was about 3 eV too low, and that of an oxide of Al and Ti 1.5 eV too high. So a change in the barrier for electrons between insulators was no better than predicting none.", "caveats": ["By our own rule, a cell is partly crystallised if its cations' strongest Bragg peak is over half a perfect crystal's. Glassy ones have 0.15 to 0.4 of it, and some lie between.", "The hybrid's gaps of these glasses can miss those of real films by about 2 eV either way. Silica's is 9.9 eV against a measured 8.9 (Afanas'ev and Stesmans, 2000), and MgO's barriers on GaN are 2.3 eV for holes and 0.1 for electrons, against a measured 1.2 and 2.8 (Supardan and colleagues, 2019)."], "against_photoemission": "This very pair wasn't compared. In the check's Al₂O₃ on 4H-SiC, the insulator's conduction edge over the channel's valence edge is 0.82 eV below one group's measured value, and the barrier for holes is 0.71 eV above one group's measured value. In the check's Al₂Hf₂O₇ on 4H-SiC, the insulator's conduction edge over the channel's valence edge is 0.24 eV below one group's measured value, and the barrier for holes is 1.01 eV above one group's measured value. This design may miss by another amount.", "quench_ps": 13.8, "partly_crystallised": false, "strongest_bragg_peak_of_the_cations": 0.299, "barriers_ev": {"electrons": 0.623, "holes": 2.574}, "r2scan_gap_at_one_k_point_ev": 2.701, "largest_force_left_ev_angstrom": 0.073, "structure_from_learned_potential": {"lattice_angstrom": [[9.228, 5.328, 0.0], [-9.228, 5.328, 0.0], [0.0, 0.0, 43.831]], "sites_fractional": [["Si", 0.0001, 0.5017, 0.6256], ["Si", 0.1661, 0.837, 0.6244], ["Si", 0.0007, 0.0003, 0.6261], ["Si", 0.1691, 0.3358, 0.6244], ["Si", 0.3315, 0.6705, 0.6247], ["Si", 0.3365, 0.1711, 0.6265], ["Si", 0.4953, 0.5004, 0.6261], ["Si", 0.6647, 0.8355, 0.625], ["Si", 0.5018, 0.0052, 0.6252], ["Si", 0.6686, 0.3365, 0.6261], ["Si", 0.8324, 0.6666, 0.6253], ["Si", 0.8357, 0.1638, 0.6259], ["C", 0.1657, 0.6694, 0.6106], ["C", 0.3346, 0.0041, 0.6118], ["C", 0.1683, 0.1673, 0.6113], ["C", 0.3325, 0.5028, 0.6105], ["C", 0.4997, 0.8372, 0.6106], ["C", 0.5007, 0.3362, 0.6116], ["C", 0.6638, 0.667, 0.6124], ["C", 0.834, 0.9986, 0.6109], ["C", 0.6706, 0.1696, 0.6115], ["C", 0.8332, 0.5005, 0.6107], ["C", 0.9989, 0.8353, 0.6106], ["C", 0.0001, 0.3334, 0.612], ["Si", 0.1663, 0.6671, 0.5677], ["Si", 0.3336, 0.0009, 0.568], ["Si", 0.1671, 0.1664, 0.568], ["Si", 0.3332, 0.5003, 0.5676], ["Si", 0.5, 0.8342, 0.5677], ["Si", 0.5, 0.3339, 0.5682], ["Si", 0.666, 0.6665, 0.5683], ["Si", 0.8334, 0.9995, 0.5679], ["Si", 0.6678, 0.1673, 0.5681], ["Si", 0.8332, 0.4999, 0.568], ["Si", 0.9996, 0.8338, 0.5678], ["Si", 0.9996, 0.3332, 0.5681], ["C", 0.1667, 0.5, 0.5535], ["C", 0.3333, 0.8333, 0.5535], ["C", 0.1667, 1.0, 0.5535], ["C", 0.3333, 0.3333, 0.5535], ["C", 0.5, 0.6667, 0.5535], ["C", 0.5, 0.1667, 0.5535], ["C", 0.6667, 0.5, 0.5535], ["C", 0.8333, 0.8333, 0.5535], ["C", 0.6667, 1.0, 0.5535], ["C", 0.8333, 0.3333, 0.5535], ["C", 0.0, 0.6667, 0.5535], ["C", 0.0, 0.1667, 0.5535], ["Si", 0.1667, 0.5, 0.5103], ["Si", 0.3333, 0.8333, 0.5103], ["Si", 0.1667, 1.0, 0.5103], ["Si", 0.3333, 0.3333, 0.5103], ["Si", 0.5, 0.6667, 0.5103], ["Si", 0.5, 0.1667, 0.5103], ["Si", 0.6667, 0.5, 0.5103], ["Si", 0.8333, 0.8333, 0.5103], ["Si", 0.6667, 1.0, 0.5103], ["Si", 0.8333, 0.3333, 0.5103], ["Si", 0.0, 0.6667, 0.5103], ["Si", 0.0, 0.1667, 0.5103], ["C", 0.1667, 0.6667, 0.4959], ["C", 0.3333, 0.0, 0.4959], ["C", 0.1667, 0.1667, 0.4959], ["C", 0.3333, 0.5, 0.4959], ["C", 0.5, 0.8333, 0.4959], ["C", 0.5, 0.3333, 0.4959], ["C", 0.6667, 0.6667, 0.4959], ["C", 0.8333, 0.0, 0.4959], ["C", 0.6667, 0.1667, 0.4959], ["C", 0.8333, 0.5, 0.4959], ["C", 0.0, 0.8333, 0.4959], ["C", 0.0, 0.3333, 0.4959], ["Si", 0.1667, 0.6667, 0.4529], ["Si", 0.3333, 0.0, 0.4529], ["Si", 0.1667, 0.1667, 0.4529], ["Si", 0.3333, 0.5, 0.4529], ["Si", 0.5, 0.8333, 0.4529], ["Si", 0.5, 0.3333, 0.4529], ["Si", 0.6667, 0.6667, 0.4529], ["Si", 0.8333, 0.0, 0.4529], ["Si", 0.6667, 0.1667, 0.4529], ["Si", 0.8333, 0.5, 0.4529], ["Si", 0.0, 0.8333, 0.4529], ["Si", 0.0, 0.3333, 0.4529], ["C", 1.0, 0.5, 0.4386], ["C", 0.1667, 0.8333, 0.4386], ["C", 0.0, 0.0, 0.4386], ["C", 0.1667, 0.3333, 0.4386], ["C", 0.3333, 0.6667, 0.4386], ["C", 0.3333, 0.1667, 0.4386], ["C", 0.5, 0.5, 0.4386], ["C", 0.6667, 0.8333, 0.4386], ["C", 0.5, 1.0, 0.4386], ["C", 0.6667, 0.3333, 0.4386], ["C", 0.8333, 0.6667, 0.4386], ["C", 0.8333, 0.1667, 0.4386], ["Si", 1.0, 0.5, 0.3954], ["Si", 0.1667, 0.8333, 0.3954], ["Si", 0.0, 0.0, 0.3954], ["Si", 0.1667, 0.3333, 0.3954], ["Si", 0.3333, 0.6667, 0.3954], ["Si", 0.3333, 0.1667, 0.3954], ["Si", 0.5, 0.5, 0.3954], ["Si", 0.6667, 0.8333, 0.3954], ["Si", 0.5, 1.0, 0.3954], ["Si", 0.6667, 0.3333, 0.3954], ["Si", 0.8333, 0.6667, 0.3954], ["Si", 0.8333, 0.1667, 0.3954], ["C", 0.1667, 0.6667, 0.3811], ["C", 0.3333, 0.0, 0.3811], ["C", 0.1667, 0.1667, 0.3811], ["C", 0.3333, 0.5, 0.3811], ["C", 0.5, 0.8333, 0.3811], ["C", 0.5, 0.3333, 0.3811], ["C", 0.6667, 0.6667, 0.3811], ["C", 0.8333, 0.0, 0.3811], ["C", 0.6667, 0.1667, 0.3811], ["C", 0.8333, 0.5, 0.3811], ["C", 0.0, 0.8333, 0.3811], ["C", 0.0, 0.3333, 0.3811], ["H", 0.1667, 0.6667, 0.3566], ["H", 0.3333, 0.0, 0.3566], ["H", 0.1667, 0.1667, 0.3566], ["H", 0.3333, 0.5, 0.3566], ["H", 0.5, 0.8333, 0.3566], ["H", 0.5, 0.3333, 0.3566], ["H", 0.6667, 0.6667, 0.3566], ["H", 0.8333, 0.0, 0.3566], ["H", 0.6667, 0.1667, 0.3566], ["H", 0.8333, 0.5, 0.3566], ["H", 0.0, 0.8333, 0.3566], ["H", 0.0, 0.3333, 0.3566], ["Si", 0.0016, 0.5112, 0.998], ["Si", 0.1709, 0.8386, 0.0001], ["Si", 0.0061, 0.0068, 0.9992], ["Si", 0.1648, 0.337, 0.9997], ["Si", 0.333, 0.6669, 0.0001], ["Si", 0.3324, 0.1671, 0.9985], ["Si", 0.5019, 0.5011, 0.0], ["Si", 0.6637, 0.8349, 0.9989], ["Si", 0.5007, 0.0009, 0.9994], ["Si", 0.666, 0.3346, 0.0002], ["Si", 0.8354, 0.6724, 0.0017], ["Si", 0.8283, 0.1645, 0.0001], ["C", 0.169, 0.6708, 0.0144], ["C", 0.3362, 0.0039, 0.0139], ["C", 0.1697, 0.1714, 0.0143], ["C", 0.3349, 0.5008, 0.0142], ["C", 0.4995, 0.8353, 0.0143], ["C", 0.4989, 0.3335, 0.0137], ["C", 0.6662, 0.6696, 0.0141], ["C", 0.8341, 0.9999, 0.0136], ["C", 0.665, 0.1681, 0.0144], ["C", 0.8315, 0.5021, 0.0143], ["C", 0.003, 0.8384, 0.0145], ["C", 0.9962, 0.3371, 0.013], ["Si", 0.167, 0.6672, 0.0572], ["Si", 0.3339, 0.0006, 0.0571], ["Si", 0.1674, 0.1675, 0.0572], ["Si", 0.3336, 0.4998, 0.0573], ["Si", 0.4998, 0.8338, 0.0573], ["Si", 0.4993, 0.3331, 0.0572], ["Si", 0.6664, 0.6674, 0.0574], ["Si", 0.8336, 0.9997, 0.057], ["Si", 0.6664, 0.167, 0.0574], ["Si", 0.8332, 0.4999, 0.0573], ["Si", 0.0007, 0.8345, 0.0574], ["Si", 0.9991, 0.3343, 0.0567], ["C", 0.1667, 0.5, 0.0717], ["C", 0.3333, 0.8333, 0.0717], ["C", 0.1667, 1.0, 0.0717], ["C", 0.3333, 0.3333, 0.0717], ["C", 0.5, 0.6667, 0.0717], ["C", 0.5, 0.1667, 0.0717], ["C", 0.6667, 0.5, 0.0717], ["C", 0.8333, 0.8333, 0.0717], ["C", 0.6667, 1.0, 0.0717], ["C", 0.8333, 0.3333, 0.0717], ["C", 0.0, 0.6667, 0.0717], ["C", 0.0, 0.1667, 0.0717], ["Si", 0.1667, 0.5, 0.1149], ["Si", 0.3333, 0.8333, 0.1149], ["Si", 0.1667, 1.0, 0.1149], ["Si", 0.3333, 0.3333, 0.1149], ["Si", 0.5, 0.6667, 0.1149], ["Si", 0.5, 0.1667, 0.1149], ["Si", 0.6667, 0.5, 0.1149], ["Si", 0.8333, 0.8333, 0.1149], ["Si", 0.6667, 1.0, 0.1149], ["Si", 0.8333, 0.3333, 0.1149], ["Si", 0.0, 0.6667, 0.1149], ["Si", 0.0, 0.1667, 0.1149], ["C", 0.1667, 0.6667, 0.1293], ["C", 0.3333, 0.0, 0.1293], ["C", 0.1667, 0.1667, 0.1293], ["C", 0.3333, 0.5, 0.1293], ["C", 0.5, 0.8333, 0.1293], ["C", 0.5, 0.3333, 0.1293], ["C", 0.6667, 0.6667, 0.1293], ["C", 0.8333, 0.0, 0.1293], ["C", 0.6667, 0.1667, 0.1293], ["C", 0.8333, 0.5, 0.1293], ["C", 0.0, 0.8333, 0.1293], ["C", 0.0, 0.3333, 0.1293], ["Si", 0.1667, 0.6667, 0.1723], ["Si", 0.3333, 0.0, 0.1723], ["Si", 0.1667, 0.1667, 0.1723], ["Si", 0.3333, 0.5, 0.1723], ["Si", 0.5, 0.8333, 0.1723], ["Si", 0.5, 0.3333, 0.1723], ["Si", 0.6667, 0.6667, 0.1723], ["Si", 0.8333, 0.0, 0.1723], ["Si", 0.6667, 0.1667, 0.1723], ["Si", 0.8333, 0.5, 0.1723], ["Si", 0.0, 0.8333, 0.1723], ["Si", 0.0, 0.3333, 0.1723], ["C", 1.0, 0.5, 0.1866], ["C", 0.1667, 0.8333, 0.1866], ["C", 0.0, 0.0, 0.1866], ["C", 0.1667, 0.3333, 0.1866], ["C", 0.3333, 0.6667, 0.1866], ["C", 0.3333, 0.1667, 0.1866], ["C", 0.5, 0.5, 0.1866], ["C", 0.6667, 0.8333, 0.1866], ["C", 0.5, 1.0, 0.1866], ["C", 0.6667, 0.3333, 0.1866], ["C", 0.8333, 0.6667, 0.1866], ["C", 0.8333, 0.1667, 0.1866], ["Si", 1.0, 0.5, 0.2298], ["Si", 0.1667, 0.8333, 0.2298], ["Si", 0.0, 0.0, 0.2298], ["Si", 0.1667, 0.3333, 0.2298], ["Si", 0.3333, 0.6667, 0.2298], ["Si", 0.3333, 0.1667, 0.2298], ["Si", 0.5, 0.5, 0.2298], ["Si", 0.6667, 0.8333, 0.2298], ["Si", 0.5, 1.0, 0.2298], ["Si", 0.6667, 0.3333, 0.2298], ["Si", 0.8333, 0.6667, 0.2298], ["Si", 0.8333, 0.1667, 0.2298], ["C", 0.1667, 0.6667, 0.2442], ["C", 0.3333, 0.0, 0.2442], ["C", 0.1667, 0.1667, 0.2442], ["C", 0.3333, 0.5, 0.2442], ["C", 0.5, 0.8333, 0.2442], ["C", 0.5, 0.3333, 0.2442], ["C", 0.6667, 0.6667, 0.2442], ["C", 0.8333, 0.0, 0.2442], ["C", 0.6667, 0.1667, 0.2442], ["C", 0.8333, 0.5, 0.2442], ["C", 0.0, 0.8333, 0.2442], ["C", 0.0, 0.3333, 0.2442], ["H", 0.1667, 0.6667, 0.2686], ["H", 0.3333, 0.0, 0.2686], ["H", 0.1667, 0.1667, 0.2686], ["H", 0.3333, 0.5, 0.2686], ["H", 0.5, 0.8333, 0.2686], ["H", 0.5, 0.3333, 0.2686], ["H", 0.6667, 0.6667, 0.2686], ["H", 0.8333, 0.0, 0.2686], ["H", 0.6667, 0.1667, 0.2686], ["H", 0.8333, 0.5, 0.2686], ["H", 0.0, 0.8333, 0.2686], ["H", 0.0, 0.3333, 0.2686], ["O", 0.3375, 0.6763, 0.6616], ["Zr", 0.6606, 0.3886, 0.851], ["O", 0.3462, 0.0318, 0.7185], ["Zr", 0.4576, 0.4786, 0.75], ["O", 0.5797, 0.2174, 0.7489], ["Al", 0.6462, 0.994, 0.6826], ["O", 0.8965, 0.6037, 0.9131], ["O", 0.4975, 0.3723, 0.7844], ["O", 0.6533, 0.3326, 0.9619], ["O", 0.3446, 0.4545, 0.8255], ["O", 0.4303, 0.9023, 0.7713], ["O", 0.031, 0.7406, 0.7119], ["Zr", 0.5914, 0.8391, 0.7594], ["O", 0.5488, 0.7433, 0.8493], ["O", 0.3454, 0.1811, 0.6648], ["O", 0.5149, 0.0083, 0.9617], ["Zr", 0.9917, 0.8798, 0.8246], ["Zr", 0.1479, 0.9759, 0.7001], ["O", 0.8275, 0.1978, 0.8406], ["O", 0.3156, 0.4861, 0.7154], ["O", 0.3376, 0.6539, 0.9633], ["O", 0.2515, 0.3581, 0.7698], ["O", 0.0304, 0.0317, 0.9622], ["O", 0.1742, 0.7002, 0.8859], ["O", 0.857, 0.9321, 0.8527], ["Zr", 0.8527, 0.8356, 0.8953], ["O", 0.6321, 0.0966, 0.9091], ["O", 0.6651, 0.662, 0.9113], ["Al", 0.2225, 0.334, 0.8818], ["O", 0.6092, 0.356, 0.9005], ["O", 0.4698, 0.4956, 0.6637], ["O", 0.5164, 0.655, 0.785], ["O", 0.9868, 0.266, 0.7159], ["O", 0.088, 0.5841, 0.7509], ["Al", 0.5231, 0.604, 0.8238], ["O", 0.6587, 0.3305, 0.6633], ["O", 0.1167, 0.3911, 0.8598], ["O", 0.1501, 0.3362, 0.9631], ["Zr", 0.537, 0.2097, 0.6978], ["O", 0.8684, 0.8109, 0.7864], ["Al", 0.9346, 0.3271, 0.8695], ["Zr", 0.6821, 0.9655, 0.8421], ["O", 0.8451, 0.6659, 0.662], ["O", 0.7343, 0.3506, 0.808], ["O", 0.8168, 0.9865, 0.9146], ["O", 0.004, 0.516, 0.6625], ["Zr", 0.6971, 0.5119, 0.933], ["O", 0.5041, 0.817, 0.9107], ["Zr", 0.2914, 0.2395, 0.806], ["Zr", 0.0971, 0.4104, 0.752], ["Zr", 0.302, 0.8771, 0.8116], ["O", 0.2708, 0.6769, 0.8282], ["O", 0.5212, 0.5081, 0.9618], ["Zr", 0.3693, 0.745, 0.8733], ["O", 0.6385, 0.5451, 0.8378], ["O", 0.154, 0.1922, 0.9108], ["O", 0.3321, 0.1547, 0.9606], ["Al", 0.0229, 0.1824, 0.6834], ["O", 0.4669, 0.3493, 0.7144], ["O", 0.8073, 0.1371, 0.963], ["O", 0.3298, 0.073, 0.7877], ["O", 0.4687, 0.219, 0.8436], ["Al", 0.3128, 0.1081, 0.8656], ["O", 0.0047, 0.5506, 0.9624], ["O", 0.0577, 0.4118, 0.8011], ["O", 0.9466, 0.3022, 0.9071], ["O", 0.0905, 0.7762, 0.7978], ["O", 0.6864, 0.1382, 0.7085], ["Al", 0.9923, 0.6334, 0.8783], ["O", 0.344, 0.514, 0.897], ["Al", 0.9499, 0.9797, 0.7664], ["O", 0.8418, 0.1373, 0.6636], ["O", 0.6829, 0.9572, 0.7995], ["Al", 0.2, 0.4894, 0.8263], ["Al", 0.0132, 0.7107, 0.9441], ["O", 0.1668, 0.8491, 0.9629], ["Zr", 0.463, 0.6331, 0.933], ["O", 0.171, 0.3264, 0.6621], ["Al", 0.819, 0.1629, 0.7342], ["Al", 0.8678, 0.2995, 0.8055], ["Zr", 0.9881, 0.1925, 0.9356], ["Al", 0.1766, 0.0508, 0.9335], ["O", 0.035, 0.8782, 0.9174], ["O", 0.1664, 0.1754, 0.706], ["O", 0.4627, 0.935, 0.8484], ["Zr", 0.474, 0.6692, 0.6917], ["O", 0.778, 0.5303, 0.7562], ["O", 0.5156, 0.0218, 0.6627], ["O", 0.1504, 0.8354, 0.6619], ["O", 0.9326, 0.7409, 0.8603], ["O", 0.6429, 0.8302, 0.9616], ["O", 0.8875, 0.4602, 0.8613], ["Al", 0.9969, 0.6638, 0.6765], ["Zr", 0.974, 0.6989, 0.7565], ["O", 0.811, 0.9979, 0.7463], ["O", 0.5922, 0.6737, 0.7306], ["Al", 0.6577, 0.3672, 0.7737], ["O", 0.8681, 0.2688, 0.7661], ["O", 0.3261, 0.076, 0.9045], ["Zr", 0.5171, 0.1607, 0.9291], ["O", 0.5365, 0.8633, 0.7133], ["O", 0.6505, 0.8424, 0.663], ["O", 0.0095, 0.0138, 0.6642], ["O", 0.2066, 0.9589, 0.8417], ["Al", 0.4196, 0.0538, 0.7561], ["O", 0.0691, 0.0837, 0.7976], ["Al", 0.6536, 0.9739, 0.9349], ["O", 0.2348, 0.2148, 0.8544], ["O", 0.8441, 0.678, 0.964], ["O", 0.0457, 0.9342, 0.7412], ["Al", 0.3225, 0.3333, 0.6881]]}, "structure_after_r2scan": {"lattice_angstrom": [[9.228, 5.328, 0.0], [-9.228, 5.328, 0.0], [0.0, 0.0, 43.831]], "sites_fractional": [["Si", 0.9991, 0.4989, 0.6254], ["Si", 0.1651, 0.834, 0.6243], ["Si", 0.9998, 0.9975, 0.6258], ["Si", 0.1681, 0.3329, 0.6244], ["Si", 0.3306, 0.6676, 0.6247], ["Si", 0.3356, 0.168, 0.6262], ["Si", 0.4949, 0.4974, 0.6259], ["Si", 0.6639, 0.8324, 0.6249], ["Si", 0.501, 0.0021, 0.6251], ["Si", 0.6678, 0.3337, 0.6261], ["Si", 0.832, 0.6644, 0.6254], ["Si", 0.8349, 0.1612, 0.6258], ["C", 0.1652, 0.667, 0.6106], ["C", 0.3338, 0.0012, 0.6118], ["C", 0.1676, 0.1651, 0.6112], ["C", 0.3318, 0.5003, 0.6106], ["C", 0.4989, 0.8345, 0.6107], ["C", 0.5002, 0.3338, 0.6116], ["C", 0.6636, 0.6645, 0.6124], ["C", 0.8329, 0.9961, 0.6108], ["C", 0.6697, 0.1672, 0.6116], ["C", 0.832, 0.4981, 0.6107], ["C", 0.9984, 0.8329, 0.6105], ["C", 0.9995, 0.3311, 0.6119], ["Si", 0.1663, 0.6667, 0.5677], ["Si", 0.3334, 0.0003, 0.568], ["Si", 0.1671, 0.166, 0.568], ["Si", 0.333, 0.4999, 0.5677], ["Si", 0.4998, 0.8337, 0.5678], ["Si", 0.4999, 0.3335, 0.5682], ["Si", 0.6659, 0.666, 0.5683], ["Si", 0.8332, 0.999, 0.5678], ["Si", 0.6678, 0.167, 0.5682], ["Si", 0.8328, 0.4993, 0.568], ["Si", 0.9995, 0.8334, 0.5678], ["Si", 0.9994, 0.3328, 0.5681], ["C", 0.1667, 0.5, 0.5535], ["C", 0.3333, 0.8333, 0.5535], ["C", 0.1667, 1.0, 0.5535], ["C", 0.3333, 0.3333, 0.5535], ["C", 0.5, 0.6667, 0.5535], ["C", 0.5, 0.1667, 0.5535], ["C", 0.6667, 0.5, 0.5535], ["C", 0.8333, 0.8333, 0.5535], ["C", 0.6667, 1.0, 0.5535], ["C", 0.8333, 0.3333, 0.5535], ["C", 0.0, 0.6667, 0.5535], ["C", 0.0, 0.1667, 0.5535], ["Si", 0.1667, 0.5, 0.5103], ["Si", 0.3333, 0.8333, 0.5103], ["Si", 0.1667, 1.0, 0.5103], ["Si", 0.3333, 0.3333, 0.5103], ["Si", 0.5, 0.6667, 0.5103], ["Si", 0.5, 0.1667, 0.5103], ["Si", 0.6667, 0.5, 0.5103], ["Si", 0.8333, 0.8333, 0.5103], ["Si", 0.6667, 1.0, 0.5103], ["Si", 0.8333, 0.3333, 0.5103], ["Si", 0.0, 0.6667, 0.5103], ["Si", 0.0, 0.1667, 0.5103], ["C", 0.1667, 0.6667, 0.4959], ["C", 0.3333, 0.0, 0.4959], ["C", 0.1667, 0.1667, 0.4959], ["C", 0.3333, 0.5, 0.4959], ["C", 0.5, 0.8333, 0.4959], ["C", 0.5, 0.3333, 0.4959], ["C", 0.6667, 0.6667, 0.4959], ["C", 0.8333, 0.0, 0.4959], ["C", 0.6667, 0.1667, 0.4959], ["C", 0.8333, 0.5, 0.4959], ["C", 0.0, 0.8333, 0.4959], ["C", 0.0, 0.3333, 0.4959], ["Si", 0.1667, 0.6667, 0.4529], ["Si", 0.3333, 0.0, 0.4529], ["Si", 0.1667, 0.1667, 0.4529], ["Si", 0.3333, 0.5, 0.4529], ["Si", 0.5, 0.8333, 0.4529], ["Si", 0.5, 0.3333, 0.4529], ["Si", 0.6667, 0.6667, 0.4529], ["Si", 0.8333, 0.0, 0.4529], ["Si", 0.6667, 0.1667, 0.4529], ["Si", 0.8333, 0.5, 0.4529], ["Si", 0.0, 0.8333, 0.4529], ["Si", 0.0, 0.3333, 0.4529], ["C", 1.0, 0.5, 0.4386], ["C", 0.1667, 0.8333, 0.4386], ["C", 0.0, 0.0, 0.4386], ["C", 0.1667, 0.3333, 0.4386], ["C", 0.3333, 0.6667, 0.4386], ["C", 0.3333, 0.1667, 0.4386], ["C", 0.5, 0.5, 0.4386], ["C", 0.6667, 0.8333, 0.4386], ["C", 0.5, 1.0, 0.4386], ["C", 0.6667, 0.3333, 0.4386], ["C", 0.8333, 0.6667, 0.4386], ["C", 0.8333, 0.1667, 0.4386], ["Si", 1.0, 0.5, 0.3954], ["Si", 0.1667, 0.8333, 0.3954], ["Si", 0.0, 0.0, 0.3954], ["Si", 0.1667, 0.3333, 0.3954], ["Si", 0.3333, 0.6667, 0.3954], ["Si", 0.3333, 0.1667, 0.3954], ["Si", 0.5, 0.5, 0.3954], ["Si", 0.6667, 0.8333, 0.3954], ["Si", 0.5, 1.0, 0.3954], ["Si", 0.6667, 0.3333, 0.3954], ["Si", 0.8333, 0.6667, 0.3954], ["Si", 0.8333, 0.1667, 0.3954], ["C", 0.1667, 0.6667, 0.3811], ["C", 0.3333, 0.0, 0.3811], ["C", 0.1667, 0.1667, 0.3811], ["C", 0.3333, 0.5, 0.3811], ["C", 0.5, 0.8333, 0.3811], ["C", 0.5, 0.3333, 0.3811], ["C", 0.6667, 0.6667, 0.3811], ["C", 0.8333, 0.0, 0.3811], ["C", 0.6667, 0.1667, 0.3811], ["C", 0.8333, 0.5, 0.3811], ["C", 0.0, 0.8333, 0.3811], ["C", 0.0, 0.3333, 0.3811], ["H", 0.1667, 0.6667, 0.3566], ["H", 0.3333, 0.0, 0.3566], ["H", 0.1667, 0.1667, 0.3566], ["H", 0.3333, 0.5, 0.3566], ["H", 0.5, 0.8333, 0.3566], ["H", 0.5, 0.3333, 0.3566], ["H", 0.6667, 0.6667, 0.3566], ["H", 0.8333, 0.0, 0.3566], ["H", 0.6667, 0.1667, 0.3566], ["H", 0.8333, 0.5, 0.3566], ["H", 0.0, 0.8333, 0.3566], ["H", 0.0, 0.3333, 0.3566], ["Si", 0.0019, 0.5086, 0.9983], ["Si", 0.1706, 0.8368, 0.0001], ["Si", 0.0057, 0.0042, 0.9995], ["Si", 0.1649, 0.3347, 0.9999], ["Si", 0.3331, 0.6651, 0.0002], ["Si", 0.3326, 0.1649, 0.9989], ["Si", 0.5022, 0.4989, 0.0003], ["Si", 0.6637, 0.8325, 0.9992], ["Si", 0.5008, 0.9987, 0.9997], ["Si", 0.6661, 0.3324, 0.0005], ["Si", 0.8355, 0.6699, 0.0016], ["Si", 0.8286, 0.1621, 0.0001], ["C", 0.1694, 0.6692, 0.0143], ["C", 0.336, 0.0017, 0.014], ["C", 0.1696, 0.1695, 0.0143], ["C", 0.3348, 0.4989, 0.0141], ["C", 0.4995, 0.8333, 0.0144], ["C", 0.4991, 0.3316, 0.0137], ["C", 0.6667, 0.6678, 0.014], ["C", 0.8341, 0.9978, 0.0136], ["C", 0.6658, 0.1663, 0.0143], ["C", 0.8319, 0.5002, 0.0143], ["C", 0.0027, 0.8362, 0.0145], ["C", 0.9965, 0.3351, 0.0129], ["Si", 0.1672, 0.6671, 0.0572], ["Si", 0.3338, 0.0001, 0.0572], ["Si", 0.1675, 0.1672, 0.0572], ["Si", 0.3335, 0.4994, 0.0573], ["Si", 0.4997, 0.8334, 0.0573], ["Si", 0.4992, 0.3327, 0.0572], ["Si", 0.6665, 0.6671, 0.0574], ["Si", 0.8336, 0.9992, 0.057], ["Si", 0.6665, 0.1667, 0.0574], ["Si", 0.8331, 0.4995, 0.0573], ["Si", 0.0006, 0.8341, 0.0575], ["Si", 0.9989, 0.3338, 0.0567], ["C", 0.1667, 0.5, 0.0717], ["C", 0.3333, 0.8333, 0.0717], ["C", 0.1667, 1.0, 0.0717], ["C", 0.3333, 0.3333, 0.0717], ["C", 0.5, 0.6667, 0.0717], ["C", 0.5, 0.1667, 0.0717], ["C", 0.6667, 0.5, 0.0717], ["C", 0.8333, 0.8333, 0.0717], ["C", 0.6667, 1.0, 0.0717], ["C", 0.8333, 0.3333, 0.0717], ["C", 0.0, 0.6667, 0.0717], ["C", 0.0, 0.1667, 0.0717], ["Si", 0.1667, 0.5, 0.1149], ["Si", 0.3333, 0.8333, 0.1149], ["Si", 0.1667, 1.0, 0.1149], ["Si", 0.3333, 0.3333, 0.1149], ["Si", 0.5, 0.6667, 0.1149], ["Si", 0.5, 0.1667, 0.1149], ["Si", 0.6667, 0.5, 0.1149], ["Si", 0.8333, 0.8333, 0.1149], ["Si", 0.6667, 1.0, 0.1149], ["Si", 0.8333, 0.3333, 0.1149], ["Si", 0.0, 0.6667, 0.1149], ["Si", 0.0, 0.1667, 0.1149], ["C", 0.1667, 0.6667, 0.1293], ["C", 0.3333, 0.0, 0.1293], ["C", 0.1667, 0.1667, 0.1293], ["C", 0.3333, 0.5, 0.1293], ["C", 0.5, 0.8333, 0.1293], ["C", 0.5, 0.3333, 0.1293], ["C", 0.6667, 0.6667, 0.1293], ["C", 0.8333, 0.0, 0.1293], ["C", 0.6667, 0.1667, 0.1293], ["C", 0.8333, 0.5, 0.1293], ["C", 0.0, 0.8333, 0.1293], ["C", 0.0, 0.3333, 0.1293], ["Si", 0.1667, 0.6667, 0.1723], ["Si", 0.3333, 0.0, 0.1723], ["Si", 0.1667, 0.1667, 0.1723], ["Si", 0.3333, 0.5, 0.1723], ["Si", 0.5, 0.8333, 0.1723], ["Si", 0.5, 0.3333, 0.1723], ["Si", 0.6667, 0.6667, 0.1723], ["Si", 0.8333, 0.0, 0.1723], ["Si", 0.6667, 0.1667, 0.1723], ["Si", 0.8333, 0.5, 0.1723], ["Si", 0.0, 0.8333, 0.1723], ["Si", 0.0, 0.3333, 0.1723], ["C", 1.0, 0.5, 0.1866], ["C", 0.1667, 0.8333, 0.1866], ["C", 0.0, 0.0, 0.1866], ["C", 0.1667, 0.3333, 0.1866], ["C", 0.3333, 0.6667, 0.1866], ["C", 0.3333, 0.1667, 0.1866], ["C", 0.5, 0.5, 0.1866], ["C", 0.6667, 0.8333, 0.1866], ["C", 0.5, 1.0, 0.1866], ["C", 0.6667, 0.3333, 0.1866], ["C", 0.8333, 0.6667, 0.1866], ["C", 0.8333, 0.1667, 0.1866], ["Si", 1.0, 0.5, 0.2298], ["Si", 0.1667, 0.8333, 0.2298], ["Si", 0.0, 0.0, 0.2298], ["Si", 0.1667, 0.3333, 0.2298], ["Si", 0.3333, 0.6667, 0.2298], ["Si", 0.3333, 0.1667, 0.2298], ["Si", 0.5, 0.5, 0.2298], ["Si", 0.6667, 0.8333, 0.2298], ["Si", 0.5, 1.0, 0.2298], ["Si", 0.6667, 0.3333, 0.2298], ["Si", 0.8333, 0.6667, 0.2298], ["Si", 0.8333, 0.1667, 0.2298], ["C", 0.1667, 0.6667, 0.2442], ["C", 0.3333, 0.0, 0.2442], ["C", 0.1667, 0.1667, 0.2442], ["C", 0.3333, 0.5, 0.2442], ["C", 0.5, 0.8333, 0.2442], ["C", 0.5, 0.3333, 0.2442], ["C", 0.6667, 0.6667, 0.2442], ["C", 0.8333, 0.0, 0.2442], ["C", 0.6667, 0.1667, 0.2442], ["C", 0.8333, 0.5, 0.2442], ["C", 0.0, 0.8333, 0.2442], ["C", 0.0, 0.3333, 0.2442], ["H", 0.1667, 0.6667, 0.2686], ["H", 0.3333, 0.0, 0.2686], ["H", 0.1667, 0.1667, 0.2686], ["H", 0.3333, 0.5, 0.2686], ["H", 0.5, 0.8333, 0.2686], ["H", 0.5, 0.3333, 0.2686], ["H", 0.6667, 0.6667, 0.2686], ["H", 0.8333, 0.0, 0.2686], ["H", 0.6667, 0.1667, 0.2686], ["H", 0.8333, 0.5, 0.2686], ["H", 0.0, 0.8333, 0.2686], ["H", 0.0, 0.3333, 0.2686], ["O", 0.3354, 0.6713, 0.6618], ["Zr", 0.6615, 0.3753, 0.8517], ["O", 0.346, 0.0228, 0.7182], ["Zr", 0.4567, 0.4672, 0.7497], ["O", 0.5785, 0.2065, 0.7489], ["Al", 0.6434, 0.9856, 0.6826], ["O", 0.8966, 0.5955, 0.9133], ["O", 0.4966, 0.3606, 0.7839], ["O", 0.6544, 0.3288, 0.9621], ["O", 0.3445, 0.443, 0.8251], ["O", 0.4291, 0.8912, 0.7714], ["O", 0.0324, 0.7304, 0.7122], ["Zr", 0.5894, 0.8269, 0.7596], ["O", 0.5506, 0.7299, 0.849], ["O", 0.3447, 0.1759, 0.6646], ["O", 0.5151, 0.0039, 0.9619], ["Zr", 0.9923, 0.8658, 0.8248], ["Zr", 0.1484, 0.968, 0.7001], ["O", 0.8275, 0.1847, 0.841], ["O", 0.3153, 0.4743, 0.715], ["O", 0.3386, 0.6523, 0.9633], ["O", 0.2505, 0.3447, 0.7698], ["O", 0.0302, 0.0263, 0.9622], ["O", 0.1739, 0.6871, 0.8859], ["O", 0.8573, 0.9203, 0.8524], ["Zr", 0.8524, 0.8278, 0.8955], ["O", 0.6338, 0.0922, 0.9095], ["O", 0.6655, 0.6559, 0.9115], ["Al", 0.2277, 0.3261, 0.882], ["O", 0.6081, 0.3497, 0.9011], ["O", 0.4696, 0.4907, 0.6637], ["O", 0.5152, 0.6423, 0.7848], ["O", 0.9852, 0.2522, 0.7163], ["O", 0.0902, 0.5718, 0.7516], ["Al", 0.5237, 0.5904, 0.8234], ["O", 0.6587, 0.326, 0.6634], ["O", 0.1181, 0.3773, 0.8599], ["O", 0.1506, 0.3325, 0.9631], ["Zr", 0.5378, 0.2025, 0.6975], ["O", 0.8693, 0.7984, 0.7864], ["Al", 0.936, 0.3144, 0.8696], ["Zr", 0.6809, 0.9517, 0.8423], ["O", 0.8452, 0.6639, 0.6621], ["O", 0.7323, 0.335, 0.8082], ["O", 0.8166, 0.9785, 0.9145], ["O", 0.0017, 0.5112, 0.6623], ["Zr", 0.6976, 0.5061, 0.9335], ["O", 0.5056, 0.8111, 0.9102], ["Zr", 0.29, 0.2268, 0.8057], ["Zr", 0.0952, 0.3961, 0.7526], ["Zr", 0.3042, 0.8657, 0.8123], ["O", 0.2692, 0.663, 0.8283], ["O", 0.5221, 0.5052, 0.9619], ["Zr", 0.368, 0.7269, 0.8737], ["O", 0.6379, 0.5292, 0.837], ["O", 0.1569, 0.1857, 0.911], ["O", 0.3327, 0.1508, 0.9609], ["Al", 0.0228, 0.1749, 0.6831], ["O", 0.4666, 0.3399, 0.714], ["O", 0.8088, 0.1324, 0.9628], ["O", 0.3299, 0.0615, 0.7879], ["O", 0.4751, 0.2013, 0.8447], ["Al", 0.3161, 0.096, 0.866], ["O", 0.0065, 0.5467, 0.9624], ["O", 0.0558, 0.396, 0.8014], ["O", 0.9466, 0.2927, 0.9073], ["O", 0.0926, 0.7649, 0.7981], ["O", 0.6859, 0.1286, 0.7087], ["Al", 0.9918, 0.621, 0.8787], ["O", 0.3462, 0.5104, 0.8967], ["Al", 0.9495, 0.9674, 0.7666], ["O", 0.8419, 0.1336, 0.6635], ["O", 0.6815, 0.9437, 0.7996], ["Al", 0.1992, 0.476, 0.8263], ["Al", 0.0139, 0.7045, 0.9442], ["O", 0.1662, 0.8477, 0.9626], ["Zr", 0.4645, 0.6302, 0.9339], ["O", 0.1701, 0.3206, 0.6621], ["Al", 0.8173, 0.1492, 0.7343], ["Al", 0.8657, 0.2844, 0.8057], ["Zr", 0.9913, 0.1864, 0.9361], ["Al", 0.1776, 0.0408, 0.9343], ["O", 0.0351, 0.8714, 0.9172], ["O", 0.167, 0.167, 0.7058], ["O", 0.4624, 0.919, 0.8486], ["Zr", 0.4704, 0.661, 0.6914], ["O", 0.7815, 0.5173, 0.7565], ["O", 0.5144, 0.016, 0.6628], ["O", 0.1487, 0.8303, 0.662], ["O", 0.932, 0.728, 0.8603], ["O", 0.6427, 0.8257, 0.9616], ["O", 0.8886, 0.4475, 0.8615], ["Al", 0.9948, 0.658, 0.6765], ["Zr", 0.9764, 0.6875, 0.7567], ["O", 0.8098, 0.9844, 0.7463], ["O", 0.5888, 0.6627, 0.7303], ["Al", 0.6573, 0.3553, 0.774], ["O", 0.8668, 0.2536, 0.7664], ["O", 0.326, 0.0658, 0.9052], ["Zr", 0.5174, 0.1547, 0.9297], ["O", 0.5365, 0.8551, 0.7134], ["O", 0.6485, 0.836, 0.6628], ["O", 0.0082, 0.0085, 0.6639], ["O", 0.2073, 0.9477, 0.842], ["Al", 0.4182, 0.0424, 0.756], ["O", 0.0695, 0.071, 0.7977], ["Al", 0.6562, 0.97, 0.9351], ["O", 0.2442, 0.2084, 0.8546], ["O", 0.8449, 0.6733, 0.9639], ["O", 0.0476, 0.9247, 0.7414], ["Al", 0.322, 0.3256, 0.6878]]}, "definitions": "The barrier for holes is the channel's valence edge less the insulator's, and that for electrons is the insulator's conduction edge less the channel's. By our own rule, the glass's valence edge passes over one filled level for every 20 anions, which in oxides usually puts it 0.2 to 0.7 eV under the highest, and with nitrogen can put it further. Its conduction edge passes over up to as many empty levels that are spread over fewer than ten atoms.", "run_times": ["r²SCAN and HSE06 on the channel's crystal (8 atoms): 8 s on 16 vCPUs (Intel Xeon).", "melt, quench and vibrations of the glass with PET-MAD, 6 runs (110 atoms): 1,083 to 4,447 s each on 4 vCPUs (AMD EPYC, Intel Xeon).", "r²SCAN relaxation of the glass in the DFT code, 6 runs (110 atoms): 102 to 348 s each on 16 vCPUs (AMD EPYC, Intel Xeon).", "levels of the glass in the DFT code, once with HSE06 and twice with dielectric-dependent PBE0, 6 runs (110 atoms): 188 to 1,112 s each on 16 vCPUs (AMD EPYC, Intel Xeon).", "melt and quench of the insulator on the channel with PET-MAD, 10 runs (279 atoms): 1,060 to 5,962 s each on 16 vCPUs (AMD EPYC, Intel Xeon).", "r²SCAN relaxation of the stack in the DFT code, 10 runs (375 atoms): 129 to 354 s each on 16 vCPUs (AMD EPYC, Intel Xeon)."]}